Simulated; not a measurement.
{"formula": "Hf4TaN4", "space_group": "I4/m", "property": "electric field gradients and quadrupole couplings", "method": {"name": "r²SCAN", "program": "dft", "known_error": "In our tests on 74 crystals, 83 quadrupole couplings of various elements lay typically 10% from the measured ones, and within 25% four times in five, though small ones can be far off."}, "notes": ["The gradients are for atoms at rest. Vzz is the tensor's principal value of largest size. A coupling is the size of eQVzz/h, for the isotope's tabulated quadrupole moment Q (Stone, IAEA, INDC(NDS)-0833, 2021).", "Spin–orbit coupling is left out, which can move the gradients at and beside Hf and Ta. In our tests it moved some heavy elements' by next to nothing, and Bi's in Bi₂Se₃ by over half."], "caution": "Some of these results are doubtful; see the notes after them.", "values": {"sites": {"Hf": {"Vzz_1e21_V_per_m2": 4.94, "asymmetry": 0.55, "isotope": "177Hf", "quadrupole_coupling_size_MHz": 403, "highest_NQR_line_MHz": 83.5}, "Ta": {"Vzz_1e21_V_per_m2": -6.81, "asymmetry": 0.0, "isotope": "181Ta", "quadrupole_coupling_size_MHz": 522, "highest_NQR_line_MHz": 112}, "N": {"Vzz_1e21_V_per_m2": -0.43, "asymmetry": 0.55, "Vzz_axis": "at right angles to c (along its bonds to Hf and Ta)", "isotope": "14N", "quadrupole_coupling_size_MHz": 0.213, "highest_NQR_line_MHz": 0.188}}}, "structure": {"cell": {"a": 7.022, "c": 4.562}, "sites": [["Hf", "8h", 0.2009, 0.4005, 0], ["Ta", "2a", 0, 0, 0], ["N", "8h", 0.0981, 0.699, 0]], "relaxed_in": "r²SCAN", "starting_structure": "a calculated one from the Alexandria database"}, "ground_state": {"method": "r²SCAN", "program": "dft", "energy_above_hull_meV_per_atom": 74, "magnetic_order": "none"}, "notes_on_the_results": {"notes": ["By Löwdin's projections, N's p orbital along the axis of Vzz holds 1.42 electrons, and the two across it 1.41 each on average. These counts move charge from anions to cations, so they compare only between sites with like neighbours, and to about 0.03 electron. In our tests an imbalance of under 0.2 electron followed the gradient poorly.", "At Hf and Ta, a coarser mesh of k-points may change the gradient by up to a quarter, or by 0.04 × 10²¹ V/m² where it is small."]}, "run_times": {"this_property": ["r²SCAN single point with electric field gradients, 2 runs (9 atoms): 15 s (2,048 k-points) and 27 s (4,000 k-points) on 16 vCPUs (AMD EPYC).", "r²SCAN single point (9 atoms, 768 k-points): 30 s on 4 vCPUs (AMD EPYC).", "Together these used 13 vCPU-minutes."]}}